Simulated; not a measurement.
{"formula": "Au4In3Sb3", "space_group": "P3m1", "property": "relaxed structure and formation energy", "method": {"name": "r²SCAN", "program": "dft", "known_error": "On compounds other than oxides and halides in our tests, it missed measured formation enthalpies by 0.06 eV per atom and volumes by 1.6% on average. Its competing phases and elements may have used any of our builds. Put on one zero, their energies agreed within 0.13 meV per atom in nine of ten, but about one magnetic run in fifty ended in another state."}, "notes": ["A learned potential took the relaxation's first steps, and DFT finished it. No distortion of lower symmetry was looked for, except any that an order of spins or orbitals brings, so the crystal may be unstable against one.", "The values with spin–orbit coupling rest on a further run, with no atom moved. All the others leave it out.", "The hull is built from a list of measured and predicted phases of these elements, in the same method. Most of those were relaxed by a learned potential and then loosely by DFT, which in a few left the potential's cell as it was.", "In our tests the cohesive energies of 22 transition metals missed by 0.4 eV per atom on average, and a compound carries its elements' errors in proportion.", "The states at the Fermi level are averaged over about 0.1 eV.", "A label such as Au1 counts that element's sites, in the structure's order.", "The formation energy is relative to fcc Au, tetragonal In and rhombohedral Sb.", "Our list of phases has no other structure of this formula, so none was compared."], "structure": {"cell": {"a": 4.588, "c": 13.276}, "sites": [["Au", "1a", 0, 0, 0], ["Au", "1a", 0, 0, 0.2204], ["Au", "1b", "1/3", "2/3", 0.503], ["Au", "1b", "1/3", "2/3", 0.7194], ["In", "1a", 0, 0, 0.4332], ["In", "1a", 0, 0, 0.7834], ["In", "1b", "1/3", "2/3", 0.2904], ["Sb", "1b", "1/3", "2/3", 0.9305], ["Sb", "1c", "2/3", "1/3", 0.1274], ["Sb", "1c", "2/3", "1/3", 0.6022]], "relaxed_in": "r²SCAN", "before_relaxation": {"source": "a calculated one, made by putting other elements into a structure from the Materials Project or the Crystallography Open Database and relaxing it with the learned potential PET-OMat", "space_group": "P3m1", "cell": {"a": 4.621, "c": 13.387}, "sites": [["Au", "1a", 0, 0, 0], ["Au", "1a", 0, 0, 0.2166], ["Au", "1b", "1/3", "2/3", 0.501], ["Au", "1b", "1/3", "2/3", 0.7155], ["In", "1a", 0, 0, 0.43], ["In", "1a", 0, 0, 0.7806], ["In", "1b", "1/3", "2/3", 0.2872], ["Sb", "1b", "1/3", "2/3", 0.9303], ["Sb", "1c", "2/3", "1/3", 0.1164], ["Sb", "1c", "2/3", "1/3", 0.6043]]}}, "values": {"formation_energy_eV_per_atom": -0.124, "energy_above_hull_meV_per_atom": 66, "cohesive_energy_eV_per_atom": 2.98, "band_gap_eV": 0.0, "states_at_fermi_level_per_eV_per_atom": 0.33, "unenhanced_sommerfeld_coefficient_mJ_per_K2_per_mol_of_atoms": 0.77, "density_g_per_cm3": 10.27, "volume_Å3_per_atom": 24.2, "magnetic_order": "none", "formation_energy_with_spin_orbit_eV_per_atom": -0.133, "band_gap_with_spin_orbit_eV": 0.0, "states_at_fermi_level_with_spin_orbit_per_eV_per_atom": 0.33, "dimensions_of_bonding": 3, "is_polar": true, "nearest_neighbours_Å": {"Au–In": 2.78, "Au–Sb": 2.8}, "neighbours": {"Au1": "6 Sb (3 at 2.81 and 3 at 3.14 Å), 1 In at 2.88 Å and 1 Au at 2.93 Å", "Au2 and Au3": "4 In at 2.81 to 2.83 Å, 3 Sb at 2.92 to 2.96 Å and 1 Au at 2.87 to 2.93 Å", "Au4": "3 In at 2.78 Å, 4 Sb (1 at 2.80 and 3 at 3.07 Å) and 1 Au at 2.87 Å", "In1 and In3": "4 Au at 2.81 to 2.83 Å, 3 In at 3.26 Å and 3 Sb at 3.42 to 3.47 Å", "In2": "4 Au (3 at 2.78 and 1 at 2.88 Å) and 6 Sb (3 at 3.29 and 3 at 3.58 Å)", "Sb1": "4 Au (1 at 2.80 and 3 at 2.81 Å) and 3 In at 3.29 Å", "Sb2": "6 Au (3 at 2.92 and 3 at 3.14 Å) and 3 In at 3.42 Å", "Sb3": "6 Au (3 at 2.96 and 3 at 3.07 Å) and 6 In (3 at 3.47 and 3 at 3.58 Å)"}, "shortest_distances_of_other_pairs_Å": {"Sb–Sb": 3.72}, "lowest_mixture_of_other_formulas": [{"formula": "AuIn", "space_group": "Cmcm", "share_of_atoms": 0.533, "formation_energy_eV_per_atom": -0.28, "structure_is_from": "our own calculations"}, {"formula": "AuSb2", "space_group": "Pa-3", "share_of_atoms": 0.4, "formation_energy_eV_per_atom": -0.059, "structure_is_from": "the Materials Project"}, {"formula": "InSb", "space_group": "F-43m", "share_of_atoms": 0.067, "formation_energy_eV_per_atom": -0.249, "structure_is_from": "the Materials Project"}], "energy_above_that_mixture_meV_per_atom": 66}, "notes_on_the_results": {"notes": ["No lower state came from starting with parallel spins."]}, "run_times": {"relaxation_and_ground_state": ["The learned potential PET-MAD, first guess at the structure, which DFT may not use (10 atoms): 9 s on 4 vCPUs (Intel Xeon).", "r²SCAN single point, 5 runs (10 atoms): from 15 s (50 k-points, spin-polarised) to 35 s (144 k-points, spin-polarised, light settings) on 4 vCPUs, summing to 1.9 min.", "r²SCAN relaxation (10 atoms, 192 k-points, 5 steps): 12 s on 16 vCPUs (AMD EPYC).", "r²SCAN single point with band energies (10 atoms, 225 k-points, bands at 127 k-points): 22 s on 16 vCPUs (AMD EPYC).", "r²SCAN single point with density of states (10 atoms, 144 k-points, 1,152-point k-mesh for the density of states): 13 s on 16 vCPUs (AMD EPYC).", "r²SCAN+SOC single point with density of states (10 atoms, 144 k-points, 1,152-point k-mesh for the density of states): 41 s on 16 vCPUs (AMD EPYC).", "Together these used 32 vCPU-minutes."]}}